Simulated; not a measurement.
{"formula": "MoBr3", "space_group": "P6_3/mcm", "property": "band gap", "method": {"name": "HSE06, without phonons or spin–orbit coupling", "program": "dft", "known_error": "In our one test on a magnet of a 4d or 5d metal HSE06's gap was about 2 eV wider than the measured one, and in 44 magnetic insulators of 3d metals it missed by 0.7 eV on average."}, "notes": ["Excitations within a partly filled d shell can absorb light far below this gap.", "An atomic sphere holds only a third to three quarters of a 4d or 5d ion's spin.", "The remaining notes are on the crystal's structure and ground state.", "A real form can lie above another if it is made at high pressure or temperature. DFT can also misrank two forms, as r²SCAN puts rutile above anatase, and hcp Co above bcc.", "r²SCAN+U+rVV10 can choose the wrong magnetic order, or give one to a crystal that really has none."], "caution": "The crystal's structure or ground state is in some doubt; see the notes after the results.", "structure": {"cell": {"a": 6.557, "c": 6.422}, "sites": [["Mo", "2b", 0, 0, 0], ["Br", "6g", 0.3158, 0, 0.25]], "relaxed_in": "r²SCAN+U+rVV10 (U = 2.7 eV on Mo)", "starting_structure": "a calculated one from the Materials Project"}, "values": {"band_gap_eV": 3.12, "gap_type": "indirect", "valence_top_at": "L", "conduction_bottom_at": "A", "least_direct_gap_eV": 3.18, "least_direct_gap_at": "L", "sizes_of_the_largest_moments_within_atomic_spheres_μB": {"Mo": 2.14}}, "ground_state": {"method": "r²SCAN+U+rVV10", "program": "dft", "energy_above_hull_meV_per_atom": 31, "band_gap_eV": 3.14, "magnetic_order": "antiferromagnetic"}, "notes_on_the_results": {"notes": ["The remaining notes are on the crystal's structure and ground state.", "The crystal's relaxation moved far from the starting structure.", "The crystal lies 31 meV per atom above another structure of this formula, one built by analogy with a form of CrBr₃, in space group R-3.", "A U works against bonds between atoms of Mo or W, and favours moments in their place. In this crystal, atoms of Mo or W have moments, and their polyhedra share edges or faces. Not all such neighbours really bond. But if these do, their moments, their couplings and the gap may be false, and a form with shorter bonds may be more stable.", "The gap in r²SCAN+U+rVV10 may be too narrow, but a U on Mo or W can also open a gap in a crystal that is really a metal."]}, "run_times": {"this_property": ["HSE06 single point with band energies (8 atoms, 3×3×3 k-mesh, bands at 6 k-points, spin-polarised): 15 s on 16 vCPUs (AMD EPYC).", "PBEsol+U single point (8 atoms, 3×3×3 k-mesh, spin-polarised): 6 s on 4 vCPUs (AMD EPYC).", "HSE06 single point (8 atoms, 3×3×3 k-mesh, spin-polarised): 16 s on 16 vCPUs (AMD EPYC).", "Together these used 8.7 vCPU-minutes."]}}